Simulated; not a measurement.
{"property": "hyperfine couplings of a paramagnetic defect, as ESR and ENDOR would see them", "host": "orthorhombic Si₂N₂O", "formula": "Si2N2O", "defect": "Co on a site of Si", "symbol": "Co_Si", "charge": -1, "spin_S": "2", "method": "Every coupling is calculated by DFT, and not measured, in the plane-wave PAW program VASP 6.6.1 (a patched build), with the tensors as in Szász, Hornos, Marsman and Gali (Phys. Rev. B 88, 075202). Each is under its method's name: the screened hybrid HSE06; DD-PBE0, an unscreened hybrid with a share of 1/ε∞ = 0.311 of exact exchange (with ε∞ from r²SCAN in our DFT code); the meta-GGA r²SCAN; or the GGA PBEsol. With less exact exchange a trapped carrier tends to spread further. The cell has 160 sites, on r²SCAN's lattice from our DFT code, with the Γ point alone, a cutoff of 400 eV and the PAW files Co_pv, N, O and Si_GW. The starting structure and the spin came from an earlier search over sites, shapes and spins, in r²SCAN and HSE06 in our DFT code. HSE06 relaxed it at that spin, aiming at forces under 0.05 eV/Å. Each method was then made self-consistent at that one structure and spin, from HSE06's orbitals. The contact term includes VASP's perturbative term for the core's polarisation at Co, N and O, which VASP finds with a GGA's potential in every method. It leaves out the frozen core's polarisation at Si. No zero-field splitting is given, since this method can't give one for spins on heavier atoms or on separate anions. The calculation is scalar-relativistic, with no spin–orbit coupling, and so has no g shift and no orbital term. It has no vibrations either. Nuclear spins, moments and abundances are from EasySpin's table, after Stone (IAEA INDC(NDS)-0658 and 0650).", "lab_check": "For transition-metal guests' own nuclei, the method missed its check against 28 measured couplings: HSE06's median error in a coupling's size was 39%, with 8 within 30%. DD-PBE0's was 39%, r²SCAN's 51% and PBEsol's 48%. Even the 16 d³ and d⁵ ions of V to Fe, which have little orbital moment, were all too small in size in HSE06, by 30 to 57%. The 5 d⁷ and d⁸ ions of Co, Ni and Cu, whose orbital term is left out, were all too large, by 15 to 216%. For nuclei other than transition-metal guests' own, the method passed its check against 73 measured couplings of 45 centres: HSE06's median error in a coupling's size was 7%, with 65 within 30%. DD-PBE0's was 7%, r²SCAN's 10% and PBEsol's 19%. HSE06's median error in 16 measured quadrupole couplings' sizes was 8%, and 58 of 71 centres had the point group of their source's model. Signs weren't checked, and many of the measured values were read from abstracts or from others' tables. Another 8 measured centres have no finished calculation.", "known_error": "In tests in HSE06 on a few centres, the largest coupling of the atom with the most spin changed by up to 7% in a cell twice as large (5 centres, in SiC, AlN, Si₃N₄ and HfO₂), by up to 3% with a higher cutoff and finer grids (9 centres), and by under 1% when relaxed further (10). In the first two of those tests, weaker couplings changed by up to 11% and 6%. All of those were at the Γ point. For five more centres in smaller cells of InGaZnO₄, In₂O₃ and ZnO, three of them at a mean-value point, the higher cutoff and finer grids changed none by over 4%. In narrower gaps the spin reaches further, and the errors are larger: for Se⁺ in Si, in PBEsol, 512 sites on a mesh changed the nearest Si's coupling by about 20%, and a weaker one by over a factor of two. Each PAW file was tested on a few small radicals or free ions, against all-electron X2C in PySCF in the same functional, with the coupling's operator by our own code. Each isotope below has VASP's error in a for the worst test with s-like spin, and for the worst with pure p or d spin, whose a comes from polarisation alone, where there was such a test. Those errors are percentages of the all-electron HSE06 value, and a positive one lies on the side away from zero. With p or d spin, much of r²SCAN's and PBEsol's difference from HSE06 in a is this error in the core's treatment, so b and the atoms' spins compare the functionals more fairly. The field gradients weren't tested in that way. Quadrupole couplings of B, Zn, Ga, Ge and In may be somewhat off. Searching 47 defects again, with three times the random moves, found a state that was over 0.1 eV lower at 5 of their 154 stable charges (3%), all in oxides.", "definitions": "Couplings are for H = S·A·I, with the state's whole spin S, and include the sign of the isotope's magnetic moment. The isotropic part a is the contact term. The axial part b is half of the dipolar principal value of largest size, so an axial tensor has a + 2b along its axis and a − b across it. At g = 2, 28.0 MHz splits a line by 1 mT. Vzz is the electric field gradient's principal value of largest size, and η is |Vxx − Vyy|/|Vzz|. In the methods other than HSE06, b and Vzz are from the principal values whose axes lie nearest to HSE06's. An atom's spin is the net spin, in electrons, of all the space that is nearer to it than to any other atom, so a vacancy's is shared among its neighbours. The parts by angular momentum are those within its PAW sphere, which misses much of a diffuse orbital and can take in some of a neighbour's. Places are in Å from the defect's middle. They and the axes are in the Cartesian frame of the primitive cell below. A small v is a vacancy.", "notes": ["Spin lies in the d shell of Co. Except in high-spin d⁵ and octahedral d³, the missing orbital term can change its couplings by up to a factor of three, or even their sign."], "structure_in_HSE06": {"in_words": "One Co lies on a 4-fold site of Si, with 1 O at 1.79 Å and 3 N at 1.88 Å.", "atoms_as_element_x_y_z_spin": ["Co 0.00 0.00 0.00 3.08", "O 1.70 -0.49 0.31 0.19", "N -0.41 0.21 -1.82 0.20", "N -1.16 -1.25 0.79 0.17", "N -0.44 1.66 0.77 0.19"]}, "spin_on_all_atoms_by_element": {"HSE06": {"Co": 3.08, "N": 0.63, "O": 0.2, "Si": 0.09}, "DD-PBE0": {"Co": 3.14, "N": 0.59, "O": 0.19, "Si": 0.08}, "r²SCAN": {"Co": 2.94, "N": 0.73, "O": 0.23, "Si": 0.1}, "PBEsol": {"Co": 2.79, "N": 0.82, "O": 0.26, "Si": 0.13}}, "isotopes": {"⁵⁹Co": {"I": "7/2", "γ/2π_MHz/T": 10.077, "Q_barn": 0.42, "natural_abundance_percent": 100.0, "tests_on_radicals": {"with pure d spin": {"all_electron_a_in_HSE06_MHz": -307, "VASP's_error_percent": {"HSE06": 6, "r²SCAN": 34, "PBEsol": 7}}}}, "¹⁷O": {"I": "5/2", "γ/2π_MHz/T": -5.774, "Q_barn": -0.0256, "natural_abundance_percent": 0.038, "tests_on_radicals": {"with s-like spin": {"all_electron_a_in_HSE06_MHz": -275, "VASP's_error_percent": {"HSE06": 3, "r²SCAN": 15, "PBEsol": 6}}, "with pure p spin": {"all_electron_a_in_HSE06_MHz": -58.8, "VASP's_error_percent": {"HSE06": 5, "r²SCAN": 69, "PBEsol": 19}}, "VASP's_error_in_b_in_HSE06_percent": 2}}, "¹⁴N": {"I": "1", "γ/2π_MHz/T": 3.078, "Q_barn": 0.02044, "natural_abundance_percent": 99.632, "tests_on_radicals": {"with s-like spin": {"all_electron_a_in_HSE06_MHz": 127, "VASP's_error_percent": {"HSE06": 2, "r²SCAN": 13, "PBEsol": 5}}, "with pure p spin": {"all_electron_a_in_HSE06_MHz": 26.2, "VASP's_error_percent": {"HSE06": 6, "r²SCAN": 67, "PBEsol": 22}}, "VASP's_error_in_b_in_HSE06_percent": 3}}, "²⁹Si": {"I": "1/2", "γ/2π_MHz/T": -8.465, "natural_abundance_percent": 4.6832, "tests_on_radicals": {"with s-like spin": {"all_electron_a_in_HSE06_MHz": -416, "VASP's_error_percent": {"HSE06": 1, "r²SCAN": -5, "PBEsol": 2}}, "with pure p spin": {"all_electron_a_in_HSE06_MHz": -145, "VASP's_error_percent": {"HSE06": 3, "r²SCAN": -15, "PBEsol": 8}}, "VASP's_error_in_b_in_HSE06_percent": -1}}}, "about_the_shells": "No symmetry was imposed on the runs. The approximate point group has those of the crystal's operations that keep the nearby atoms within 0.07 Å (0.2 Å in a flexible network, if its bonds match), and the main spins and their couplings within 15%, in HSE06 or on a mesh if one was run. Spins and tensors are averaged over it, since the supercell and its k-point often have less symmetry than the defect. Where they split like nuclei by more than that, the group found is too low. A shell is the nuclei of one element that lie about as far from the defect's middle and whose principal values match within about 5% of the largest, by symmetry or by chance. Its values are their mean, and its place, neighbours and axis are those of one of them. Only the defect's own atoms, those with the most spin and the most strongly coupled are given, and none that lies nearly as close to the defect's image in the next cell. The values are for one frozen structure, whose spin can be gathered on fewer atoms than ESR finds. A real centre that hops or tunnels between like distortions shows their average, and one on another of the host's sites may differ.", "approximate_point_group": "C1", "shells": [{"nucleus": "⁵⁹Co", "count": 1, "role": "the defect's own and the one with the most spin in HSE06", "place_Å": "0.00 0.00 0.00", "neighbours": "1 O at 1.79 Å and 3 N at 1.88 Å", "spin_on_each_atom": {"HSE06": 3.077, "DD-PBE0": 3.137, "r²SCAN": 2.939, "PBEsol": 2.786}, "spin_in_its_sphere_in_HSE06": {"s": 0.001, "p": 0.092, "d": 2.937}, "isotropic_a_MHz": {"HSE06": -137, "DD-PBE0": -147, "r²SCAN": -114, "PBEsol": -101}, "core's_part_of_a_in_HSE06_MHz": -191, "axial_b_MHz": {"HSE06": 39.1, "DD-PBE0": 40.5, "r²SCAN": 35.3, "PBEsol": 33.7}, "principal_values_in_HSE06_MHz": [-210, -143, -59.1], "quadrupole_coupling_eQVzz/h_MHz": {"HSE06": 178, "DD-PBE0": 186, "r²SCAN": 157, "PBEsol": 144}, "η_in_HSE06": 0.79}, {"nucleus": "¹⁷O", "count": 1, "place_Å": "1.70 -0.49 0.31", "from_the_nearest_atom_with_the_most_spin_Å": 1.79, "neighbours": "1 Si at 1.59 Å and 1 Co at 1.79 Å", "spin_on_each_atom": {"HSE06": 0.187, "DD-PBE0": 0.178, "r²SCAN": 0.208, "PBEsol": 0.228}, "spin_in_its_sphere_in_HSE06": {"s": 0.01, "p": 0.15}, "isotropic_a_MHz": {"HSE06": -20.1, "DD-PBE0": -20.5, "r²SCAN": -22.5, "PBEsol": -17.5}, "core's_part_of_a_in_HSE06_MHz": 6.23, "axial_b_MHz": {"HSE06": -2.8, "DD-PBE0": -2.75, "r²SCAN": -3.0, "PBEsol": -2.78}, "principal_values_in_HSE06_MHz": [-25.7, -18.5, -16.1], "axis_of_b_in_HSE06": "0.75 -0.45 0.49", "quadrupole_coupling_eQVzz/h_MHz": {"HSE06": -3.22, "DD-PBE0": -3.25, "r²SCAN": -2.91, "PBEsol": -2.96}, "η_in_HSE06": 0.33}, {"nucleus": "¹⁴N", "count": 2, "place_Å": "-0.44 1.66 0.77", "from_the_nearest_atom_with_the_most_spin_Å": 1.88, "neighbours": "2 Si at 1.68 Å and 1 Co at 1.88 Å", "spin_on_each_atom": {"HSE06": 0.183, "DD-PBE0": 0.173, "r²SCAN": 0.206, "PBEsol": 0.224}, "spin_in_its_sphere_in_HSE06": {"s": 0.013, "p": 0.114}, "isotropic_a_MHz": {"HSE06": 8.19, "DD-PBE0": 8.29, "r²SCAN": 9.25, "PBEsol": 7.39}, "core's_part_of_a_in_HSE06_MHz": -2.11, "axial_b_MHz": {"HSE06": -1.23, "DD-PBE0": -1.19, "r²SCAN": -1.34, "PBEsol": -1.35}, "principal_values_in_HSE06_MHz": [10.5, 8.31, 5.72], "quadrupole_coupling_eQVzz/h_MHz": {"HSE06": -1.33, "DD-PBE0": -1.37, "r²SCAN": -1.15, "PBEsol": -1.11}, "η_in_HSE06": 0.42}, {"nucleus": "¹⁴N", "count": 1, "place_Å": "-0.41 0.21 -1.82", "from_the_nearest_atom_with_the_most_spin_Å": 1.88, "neighbours": "2 Si at 1.68 Å and 1 Co at 1.88 Å", "spin_on_each_atom": {"HSE06": 0.199, "DD-PBE0": 0.186, "r²SCAN": 0.229, "PBEsol": 0.258}, "spin_in_its_sphere_in_HSE06": {"s": 0.012, "p": 0.125}, "isotropic_a_MHz": {"HSE06": 7.52, "DD-PBE0": 7.61, "r²SCAN": 8.7, "PBEsol": 6.82}, "core's_part_of_a_in_HSE06_MHz": -2.35, "axial_b_MHz": {"HSE06": -1.47, "DD-PBE0": -1.4, "r²SCAN": -1.63, "PBEsol": -1.7}, "principal_values_in_HSE06_MHz": [9.54, 8.44, 4.59], "axis_of_b_in_HSE06": "0.41 0.91 0.01", "quadrupole_coupling_eQVzz/h_MHz": {"HSE06": -0.93, "DD-PBE0": -1.0, "r²SCAN": -0.67, "PBEsol": -0.57}, "η_in_HSE06": 0.61}, {"nucleus": "²⁹Si", "count": 1, "place_Å": "3.16 0.02 0.00", "from_the_nearest_atom_with_the_most_spin_Å": 3.16, "neighbours": "1 O at 1.59 Å and 3 N at 1.73 to 1.74 Å", "spin_on_each_atom": {"HSE06": 0.012, "DD-PBE0": 0.011, "r²SCAN": 0.014, "PBEsol": 0.018}, "spin_in_its_sphere_in_HSE06": {"s": 0.003, "p": 0.006, "d": 0.006}, "isotropic_a_MHz": {"HSE06": -5.54, "DD-PBE0": -5.2, "r²SCAN": -6.21, "PBEsol": -7.72}, "axial_b_MHz": {"HSE06": -0.9, "DD-PBE0": -0.89, "r²SCAN": -0.91, "PBEsol": -0.94}, "principal_values_in_HSE06_MHz": [-7.34, -4.68, -4.58], "axis_of_b_in_HSE06": "0.95 0.28 -0.13"}, {"nucleus": "²⁹Si", "count": 1, "place_Å": "-1.42 -2.71 -0.01", "from_the_nearest_atom_with_the_most_spin_Å": 3.06, "neighbours": "1 O at 1.63 Å and 3 N at 1.68 to 1.74 Å", "spin_on_each_atom": {"HSE06": 0.013, "DD-PBE0": 0.012, "r²SCAN": 0.014, "PBEsol": 0.017}, "spin_in_its_sphere_in_HSE06": {"s": 0.001, "p": 0.004, "d": 0.005}, "isotropic_a_MHz": {"HSE06": -2.13, "DD-PBE0": -1.98, "r²SCAN": -2.54, "PBEsol": -3.12}, "axial_b_MHz": {"HSE06": -0.58, "DD-PBE0": -0.57, "r²SCAN": -0.6, "PBEsol": -0.61}, "principal_values_in_HSE06_MHz": [-3.29, -1.86, -1.23], "axis_of_b_in_HSE06": "0.36 0.87 0.35"}, {"nucleus": "²⁹Si", "count": 1, "place_Å": "-0.05 1.72 -2.46", "from_the_nearest_atom_with_the_most_spin_Å": 3.01, "neighbours": "1 O at 1.63 Å and 3 N at 1.68 to 1.73 Å", "spin_on_each_atom": {"HSE06": 0.01, "DD-PBE0": 0.009, "r²SCAN": 0.01, "PBEsol": 0.014}, "spin_in_its_sphere_in_HSE06": {"s": -0.001, "p": 0.001, "d": 0.005}, "isotropic_a_MHz": {"HSE06": 2.11, "DD-PBE0": 2.11, "r²SCAN": 2.83, "PBEsol": 2.17}, "axial_b_MHz": {"HSE06": -0.34, "DD-PBE0": -0.35, "r²SCAN": -0.32, "PBEsol": -0.31}, "principal_values_in_HSE06_MHz": [2.57, 2.33, 1.43], "axis_of_b_in_HSE06": "-0.09 -0.67 0.74"}, {"nucleus": "²⁹Si", "count": 1, "place_Å": "-0.07 1.72 2.40", "from_the_nearest_atom_with_the_most_spin_Å": 2.96, "neighbours": "1 O at 1.63 Å and 3 N at 1.68 to 1.74 Å", "spin_on_each_atom": {"HSE06": 0.014, "DD-PBE0": 0.013, "r²SCAN": 0.015, "PBEsol": 0.02}, "spin_in_its_sphere_in_HSE06": {"s": 0.001, "p": 0.003, "d": 0.006}, "isotropic_a_MHz": {"HSE06": -1.15, "DD-PBE0": -0.98, "r²SCAN": -0.88, "PBEsol": -2.02}, "axial_b_MHz": {"HSE06": -0.44, "DD-PBE0": -0.44, "r²SCAN": -0.4, "PBEsol": -0.43}, "principal_values_in_HSE06_MHz": [-2.02, -0.98, -0.43], "axis_of_b_in_HSE06": "0.22 0.38 0.90"}], "agreement_between_methods": {"about": "Each is against HSE06. The overlap is 1 − Σ|s − s′|/Σ(|s| + |s′|) over all atoms, and is 1 where their spins are the same. The counts and the mean are over the shells above that have a principal value of 5 MHz or more in HSE06, and the mean is of the changes' sizes, in the principal value whose axis lies nearest to that of HSE06's largest.", "DD-PBE0": {"overlap_of_the_atoms'_spins": 0.99, "shells_with_the_same_sign_of_a": "5 of 5", "same_strongest_shell": true, "mean_change_in_the_largest_principal_value_percent": 3}, "r²SCAN": {"overlap_of_the_atoms'_spins": 0.97, "shells_with_the_same_sign_of_a": "5 of 5", "same_strongest_shell": true, "mean_change_in_the_largest_principal_value_percent": 12}, "PBEsol": {"overlap_of_the_atoms'_spins": 0.93, "shells_with_the_same_sign_of_a": "5 of 5", "same_strongest_shell": true, "mean_change_in_the_largest_principal_value_percent": 17}}, "host_crystal": {"space_group": "Cmc2_1", "primitive_cell_Å": ["0.0000 0.0000 4.8559", "4.4423 2.7505 0.0000", "-4.4423 2.7505 0.0000"], "supercell_matrix": [[-2, 2, 1], [-2, -2, -1], [0, -2, 1]], "nearest_image_Å": 13.5}, "run_times": ["a rough start in PBEsol or PBEsol+U, an HSE06 relaxation, and the couplings in HSE06 and then in the three other methods, in VASP (160 atoms): 3,721 s on 16 vCPUs (Intel Xeon)."]}